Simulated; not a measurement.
{"formula": "RbMgCrCl6", "space_group": "P312", "property": "effective masses", "method": {"name": "r²SCAN+U+rVV10 without spin–orbit coupling or phonons, as the bare bands' conductivity masses, averaged over each edge's carriers at 300 K", "program": "The DFT code and BoltzTraP2 26.3.1"}, "notes": ["A carrier's mass is the harmonic mean over directions.", "The distance to the next band is the least at one k-point, among the states within 0.1 eV of the edge.", "A density-of-states mass is that of one band with both spins which would hold as many carriers.", "The moments are held in their order, which a real crystal may have lost at 300 K. Another order, even of nearly the same energy, can halve or double a heavy mass.", "These masses can depend strongly on the U, and with the same U two codes differed by a quarter in one of our tests. Real carriers in such a crystal may hop as small polarons, which are left out.", "Coordinates of k are in the reciprocal axes of the conventional cell.", "The remaining notes are on the crystal's structure and ground state.", "In our tests on five chlorides and bromides, the gap in r²SCAN with a U was up to 1.5 eV too narrow.", "r²SCAN+U+rVV10 can choose the wrong magnetic order, or give one to a crystal that really has none."], "caution": "Some of these results are doubtful; see the notes after them.", "values": {"electron_mass_mₑ": 14, "electron_masses_by_direction_mₑ": {"in the ab plane": 14, "along c": 14}, "electron_density_of_states_mass_mₑ": 9.8, "effective_density_of_conduction_states_at_300_K_per_cm3": 7.7e+20, "conduction_bottom_at": "near k = (0.36, 0.29, 0.28)", "distance_to_the_next_conduction_band_of_its_spin_eV": 0.0, "distance_to_the_conduction_bottom_of_the_other_spin_eV": 1.29, "hole_mass_mₑ": 8.6, "hole_masses_by_direction_mₑ": {"in the ab plane": 7.4, "along c": 12}, "hole_density_of_states_mass_mₑ": 5.5, "effective_density_of_valence_states_at_300_K_per_cm3": 3.3e+20, "valence_top_at": "near k = (0.33, 0.33, 0.01)", "distance_to_the_next_valence_band_of_its_spin_eV": 0.07, "distance_to_the_valence_top_of_the_other_spin_eV": 0.36}, "structure": {"cell": {"a": 6.274, "c": 7.293}, "sites": [["Rb", "1a", 0, 0, 0], ["Mg", "1d", "1/3", "2/3", 0.5], ["Cr", "1f", "2/3", "1/3", 0.5], ["Cl", "6l", 0.3726, 0.0152, 0.3123]], "relaxed_in": "r²SCAN+U+rVV10 (U = 1 eV on Cr)", "starting_structure": "a calculated one from the Alexandria database"}, "ground_state": {"method": "r²SCAN+U+rVV10", "program": "dft", "energy_above_hull_meV_per_atom": 27, "magnetic_order": "ferromagnetic", "kind_of_order_is_decided_in_this_method": false}, "notes_on_the_results": {"notes": ["The remaining notes are on the crystal's structure and ground state.", "The magnetic order is undecided, since the lowest states are too close to rank with confidence."], "on_the_method": {"known_error": "We have no test on magnets or on bands as narrow as its electrons' and holes', whose masses depend strongly on the functional and the U, and whose real carriers often hop as small polarons."}}, "run_times": {"this_property": ["r²SCAN+U+rVV10 single point with band energies, 5 runs (9 atoms, 192 k-points, spin-polarised): from 8 s (bands at 40 k-points) to 76 s (bands at 320 k-points) on 16 vCPUs, summing to 2.4 min.", "BoltzTraP2, band interpolation and Boltzmann transport (9 atoms, 8 bands, 111 irreducible k-points): 7 s on 4 vCPUs (AMD EPYC).", "Together these used 38 vCPU-minutes."]}}